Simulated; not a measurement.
{"formula": "SrAg4Sb2", "space_group": "R-3m", "property": "dilute substitutional solute", "of": {"solute": "Al"}, "method": {"name": "r²SCAN supercell, relaxed in a fixed cell and corrected for its strain", "program": "dft", "known_error": "In pure non-magnetic metals, plain r²SCAN missed 22 measured heats of solution by 0.13 eV on average and up to 0.5, 32 changes of volume by 0.6 Å³ and up to 3.8, with transition metals' the worst, and 18 bindings with a vacancy by 0.07 eV and up to 0.2, and all three heats at saturation were 0.3 to 0.7 eV too high; no compound was checked."}, "notes": ["One atom of Al took the place of one of Ag or Sb or Sr in a supercell of 56 atoms that repeats every 9.5 Å, and the atoms were relaxed in the fixed cell. Each of four unlike sites was calculated.", "An element's sites are numbered in the order in which the structure lists them.", "The values leave out spin–orbit coupling."], "values": {"replaces": "Ag", "site": ["Ag", "6c", 0, 0, 0.4359], "heat_of_solution_from_its_element_eV": 0.53, "chemical_potential_of_the_replaced_atom_for_that_heat_from_its_element_eV": 0.0, "heat_of_solution_at_saturation_eV": 1.08, "change_of_volume_Å3_per_solute_atom": -1.8}, "structure": {"cell": {"a": 4.747, "c": 25.348}, "sites": [["Sr", "3a", 0, 0, 0], ["Ag", "6c", 0, 0, 0.1431], ["Ag", "6c", 0, 0, 0.4359], ["Sb", "6c", 0, 0, 0.2548]], "relaxed_in": "r²SCAN", "starting_structure": "a measured one from the Crystallography Open Database"}, "ground_state": {"method": "r²SCAN", "program": "dft", "energy_above_hull_meV_per_atom": 14, "magnetic_order": "none"}, "notes_on_the_results": {"notes": ["Its heat of solution on Ag2 is 0.53 eV, counted from fcc Al (space group Fm-3m). That is for the growth of the host that favours the solute most, with a chemical potential, counted from the element at 0 K, of 0.00 eV for Ag, in equilibrium with elemental Ag. The heat would be 0.89 eV on Ag1, 1.06 eV on Sb and 1.27 eV on Sr, in the growth that favours each. At saturation the heat on Ag2 is 1.08 eV, with chemical potentials, counted from the elements at 0 K, of −0.54 eV for Al and 0.00 eV for Ag, in equilibrium with elemental Ag, elemental Sb and solid AlSb from the Materials Project. The higher the heat at saturation, the less dissolves.", "With the Al on Ag2, relaxing moves the nearest atoms: 3 Sb by between 0.16 Å inwards and 0.10 Å outwards; 4 Ag by between 0.21 Å inwards and 0.27 Å outwards. The Al ends 0.40 Å off the site, and as nearest neighbours has 5 Ag at 2.74 to 3.01 Å and 3 Sb at 2.85 Å. By the cell's stress and the host's bulk modulus, each atom of Al would shrink the crystal by 1.8 Å³, or 7% of a mean atom's volume. The solute is set against the supercell relaxed without it, which lies 0.04 eV under the undistorted crystal. This state has no moments, and no run started with one on the solute.", "On Ag1 the Al would change the volume by −2.1 Å³, and has 9 Ag at 2.69 to 3.81 Å, 4 Sb at 2.87 to 3.95 Å and 1 Sr at 3.82 Å. On Sb it would change the volume by −5.6 Å³, and has 7 Ag at 2.64 to 2.95 Å. On Sr it would change the volume by −7.5 Å³, and has 6 Sb at 3.25 to 3.32 Å and 8 Ag at 3.56 to 3.89 Å.", "No site between the atoms was calculated. Each cell was relaxed again after the Al had been pushed 0.3 Å off its place, so that no symmetry could hold it. That lowered the cell's energy by 0.12 eV for the lone Al on Ag2, 0.20 eV for the lone Al on Ag1 and 0.04 eV for the lone Al on Sr, and the results above are for those forms. A lower form may still have been missed. Zero-point motion and the entropy of vibrations are left out."]}, "run_times": {"this_property": ["Choice of a supercell: 3 s on 16 vCPUs (AMD EPYC).", "r²SCAN single point, 3 runs (7 atoms, 864 k-points): 22 to 35 s each on 4 vCPUs, summing to 91 s.", "r²SCAN single point, 17 runs (56 atoms): from 38 s (16 k-points, spin-polarised) to 8.0 min (108 k-points) on 16 vCPUs, summing to 52 min.", "r²SCAN relaxation in a fixed cell, 15 runs (56 atoms, 16 k-points): from 24 s (6 steps) to 6.1 min (9 steps) on 16 vCPUs, summing to 24 min.", "Together these used 21 vCPU-hours.", "Its runs, timed or not, include those on the perfect crystal, but not any shared ones behind its elements' energies and its competing phases."]}}